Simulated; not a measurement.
{"formula": "NiGe2", "space_group": "Cmce", "property": "Bader charges", "method": {"name": "r²SCAN, with Bader's analysis of the density", "program": "our DFT code", "known_error": "In our tests on over 100 crystals, our DFT code's and VASP's mean charges of an element differed by 0.01 e in the median, and by about 0.3 e at most, in perchlorates, where our DFT code's match a calculation with all the electrons."}, "notes": ["A Bader charge is not an oxidation state: in a salt it's usually smaller, and in an alloy it also counts how the atoms share the space.", "Our own script averages the atoms' charges, and gives any maximum of the density on a bond between two like atoms of a non-metal or metalloid to those atoms.", "Electrons between the atoms, as in an electride, count as an atom's unless the density has a maximum there.", "The remaining notes are on the crystal's structure and ground state.", "A real form can lie above another if it is made at high pressure or temperature. DFT can also misrank two forms, as r²SCAN puts rutile above anatase, and hcp Co above bcc."], "structure": {"cell": {"a": 10.785, "b": 5.743, "c": 5.737}, "sites": [["Ni", "8d", 0.1156, 0, 0], ["Ge", "8e", 0.25, 0.2443, 0.25], ["Ge", "8f", 0, 0.1546, 0.3434]], "relaxed_in": "r²SCAN", "starting_structure": "a calculated one from the Materials Project"}, "values": {"mean_charges_e": {"Ni": -0.25, "Ge": 0.13}, "mean_basin_volumes_Å3": {"Ni": 12.1, "Ge": 16.2}}, "ground_state": {"method": "r²SCAN", "program": "our DFT code", "energy_above_hull_meV_per_atom": 89, "magnetic_order": "none"}, "notes_on_the_results": {"notes": ["The remaining notes are on the crystal's structure and ground state.", "Another structure of this formula, one built by analogy with a form of NiSi₂, in space group Fm-3m, lies 26 meV per atom below the crystal."]}, "run_times": {"this_property": ["Our DFT code, r²SCAN single point with Bader charges (12 atoms, 560 k-points): 15 s on 16 vCPUs (AMD EPYC)."]}}